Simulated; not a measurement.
{"formula": "CuInSeS", "space_group": "Cc", "property": "point defect", "of": {"defect": "Tb on In's site"}, "method": {"name": "r²SCAN supercell at one k-point, searched from several starting structures in PBEsol, corrected for its size, and set against HSE06's band edges, with the 4f electrons of Tb held in the core, as many as Tb³⁺ has", "program": "VASP 6.6.1, with our DFT code for the band edges and the permittivity, and pydefect 0.10.1 for the correction", "known_error": "This sort of defect wasn't checked systematically, but donors' levels deeper than 0.1 eV were 0.4 eV from measured ones on average, and anion vacancies' 0.6 eV; any level at which the 4f shell of Tb gains or loses an electron is missing, and so is any charge that needs one; formation energies were 0.5 eV off for Schottky and Frenkel pairs, nearly all in halides, and a like calculation of neutral oxygen vacancies was 0.8 eV off."}, "notes": ["Charges from +2 to −2 were calculated, in a supercell of 48 atoms whose images lie 10.6 Å apart. There, at one mean-value k-point, away from Γ, VASP relaxed 17 defect structures with PBEsol, and then, with r²SCAN, the best at each charge that the defect held. A relaxation stops, often at its first step in the second functional, once it is predicted to gain under 4 meV more in the first or 8 meV in the second, and that gain is counted. One that runs out of steps may have up to 50 meV left. The size correction (after Kumagai and Oba) uses a static permittivity of 11.5 to 12.0 by axis, from our DFT code's perturbation theory with r²SCAN. That functional gives this crystal a direct gap of only 0.25 eV, so the permittivity is a rough one, from a coarse k-mesh that avoids the points of high symmetry.", "The 4f electrons of Tb are held in the core, so any band edge, level or trapping that they would bring is left out.", "An electron that might trap itself beside it wasn't sought. Only the nearest neighbours are listed, so longer bonds may be left out.", "The remaining notes are on the crystal's structure and ground state.", "r²SCAN puts Cu's and Ag's filled d levels too high, so such a compound's gap is typically 0.6 to 1.1 eV too narrow, and can close."], "caution": "Some of these results are doubtful; see the notes after them.", "structure": {"cell": {"a": 8.006, "b": 8.007, "c": 6.958, "beta": 125.06}, "sites": [["Cu", "4a", 0, 0.1088, 0], ["In", "4a", 0.0193, 0.3709, 0.4992], ["Se", "4a", 0.3713, 0.1419, 0.2489], ["S", "4a", 0.401, 0.3873, 0.7497]], "relaxed_in": "r²SCAN", "starting_structure": "a calculated one from the Open Quantum Materials Database"}, "values": {"host_band_gap_eV": 1.0, "stable_charges": [0], "transition_levels": [], "formation_energy_with_fermi_level_at_valence_band_top_eV": {"0": 1.17}, "formation_energy_with_fermi_level_in_mid_gap_eV": 1.17, "growth_for_these_energies": {"favours_the_defect": "most", "chemical_potentials_from_elements_at_0_K_eV": {"Tb": -4.67, "In": -0.75}, "in_equilibrium_with": ["solid CuInS₂ from the Materials Project", "solid TbCuS₂ from the Materials Project"]}}, "ground_state": {"method": "r²SCAN", "program": "our DFT code", "energy_above_hull_meV_per_atom": 2, "magnetic_order": "none"}, "notes_on_the_results": {"notes": ["Aligned by the mean electrostatic potential, HSE06's valence-band top lies 0.63 eV below r²SCAN's, and its conduction-band bottom 0.11 eV above r²SCAN's, whose gap is 0.26 eV with the supercell's settings. Unless it is said below, a deep level stays put while those edges move, so its depth changes by that edge's shift.", "The defect is neutral at every Fermi level, with no level in the gap.", "At a charge of 0, it has 2 S at 2.61 Å and 2 Se at 2.74 Å, where In had 2 S at 2.51 Å and 2 Se at 2.60 Å.", "These energies put the crystal 2 meV per atom above its competing phases of other formulas, which is within the functional's error, so it is taken as level with them, which narrows the chemical potentials' range or fixes them.", "With the Fermi level at the valence-band top, the formation energy is 4.84 eV at a charge of −2. By these runs that charge is never stable, and in a larger cell the defect may not keep it."]}, "run_times": {"this_property": ["Our DFT code, r²SCAN single point (8 atoms, 60 k-points): 11 s on 4 vCPUs (AMD EPYC).", "Our DFT code, HSE06 single point with band energies (8 atoms, 75 k-points, bands at 1 k-point): 77 s on 16 vCPUs (AMD EPYC).", "Our DFT code, r²SCAN single point with band energies (8 atoms, 5×5×5 k-mesh, bands at 4 k-points): 16 s on 4 vCPUs (AMD EPYC).", "Our DFT code, r²SCAN DFPT permittivity and Born charges with their ground state (8 atoms, 48 k-points): 2.9 min on 16 vCPUs (AMD EPYC).", "Our DFT code, r²SCAN DFPT Γ-point phonons with their ground state (8 atoms, 48 k-points): 13 min on 16 vCPUs (AMD EPYC).", "pydefect, finite-size charge corrections, 14 runs: 2 to 3 s each on 4 vCPUs (AMD EPYC), summing to 32 s.", "Its runs, timed or not, include those on the perfect crystal, and any on an element, but not those behind its hull of competing phases."]}}